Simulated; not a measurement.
{"formula": "Mn3CuN", "space_group": "Pm-3m", "property": "barrier to an atom's migration", "of": {"atom": "Cu", "mechanism": "interstitial", "path": "the easiest that leads in all three directions"}, "method": {"name": "r²SCAN in a supercell, on paths from nudged elastic bands in the learned potential PET-OMat", "program": "The DFT code, with UPET 0.3.1 and ASE 3.30 for the paths", "known_error": ""}, "notes": ["The barrier is the least energy, above the lowest form of one isolated interstitial, at which the hops that were found join into one network in three directions. The energy to make the interstitial, its binding to other defects, and zero-point motion are left out.", "The supercell has 80 atoms and repeats every 11.1 Å, with the crystal's lattice held. The interstitial is neutral, since the crystal is a metal.", "The potential's own figures and the hops' lengths come from structures that the learned potential PET-OMat relaxed and DFT didn't. The potential was trained on PBE.", "The search follows a limited number of forms and hops, and can miss a lower path.", "Fixed settings of the search for hops, unless a run says otherwise: BFGS relaxes the defect's forms to 0.015 eV/Å or for 150 steps, whichever comes first. Each hop is first relaxed halfway along, in up to 5 of the roomiest ways past the atoms in between. Only hops that may bear on a barrier, and a few more, get a band, by one of those ways. Another way gets one only if its middle lies below that band's top, so a lower way can be missed. A band starts with 5 to 9 images between its ends, and has springs of 1 eV/Å² and the improved tangent. FIRE moves it to 0.3 eV/Å or for 25 steps, and then, with its top image climbing and looser limits for the others, to 0.04 eV/Å or for 80 steps. A band that passes a resting place is split there. A top image that hasn't settled is then moved on its own, by BFGS. A hop is given up if its ends relax to other places, if over 0.12 eV/Å is left on its top image, or if an atom jumps over 2.2 Å between images. In a larger cell BFGS relaxes each form and saddle to 0.01 eV/Å or for 110 steps, with a saddle kept from moving along its unstable mode, or along its band if none is found. It counts as lost there if its fastest atom's distance to one of its 4 nearest neighbours changes by over 0.3 Å. Any band still running 120 minutes into the search is stopped, and so is any relaxation at 180 minutes.", "Fixed settings of the denser bands in PET-OMat: up to 12 hops that still have no saddle, and may decide the easiest path or the barrier that was asked for, get such bands from two starts, and keep the lower. Those have 7 to 35 images between their ends, whatever number the run has set, and springs of 5 eV/Å². FIRE moves them whole for up to 250 steps, and only then do their top images climb, by BFGS. They are given up 220 minutes into the search, and in this potential the search's other two limits on time are 180 minutes longer than usual.", "Fixed settings of DFT's correction of a hop: it takes up to 10 quasi-Newton steps, which start from the potential's force constants and move no atom over 0.2 Å. They end once the next is predicted to change the energy by under 0.02 eV, or 0.06 after the last that is allowed, and that change is added. A saddle whose first forces reach 0.15 eV/Å (rms) is also tested by a step off it, if any step is left.", "The remaining notes are on the crystal's structure and ground state.", "r²SCAN can give a metal moments that are too large, or that the real one lacks, and can choose the wrong order.", "r²SCAN's large moments on Mn made several metals' volumes over 5% too large in our tests."], "caution": "Some of these results are doubtful; see the notes after them.", "structure": {"cell": {"a": 3.936}, "sites": [["Mn", "3c", 0, 0.5, 0.5], ["Cu", "1a", 0, 0, 0], ["N", "1b", 0.5, 0.5, 0.5]], "relaxed_in": "r²SCAN", "starting_structure": "a calculated one from the Materials Project"}, "values": {"barrier_in_all_three_directions_eV": 1.02, "hops_calculated_in_DFT": [{"between": "two like forms of the interstitial", "only_turns_in_place": true, "atoms_move_by_Å": [1.61, 1.47], "saddle_above_the_lowest_form_eV": 1.02}], "neighbours_of_the_atom_that_moves_farthest": {"at_the_limiting_saddle": "5 Mn at 2.18 to 2.51 Å, 2 N at 2.71 Å and 1 Cu at 2.04 Å", "nearest_other_atom_there": "Mn at 2.86 Å", "nearest_Mn_there_had_they_not_moved": "1.77 to 2.46 Å"}, "by_the_learned_potential_alone": {"barrier_in_all_three_directions_without_size_correction_eV": null, "energies_along_the_limiting_hop_without_size_correction_eV": [0.0, 0.14, 0.5, 0.78, 0.57, 0.17, 0.01], "limiting_hop_bows_by_Å": 0.3}}, "ground_state": {"method": "r²SCAN", "program": "dft", "energy_above_hull_meV_per_atom": 24, "magnetic_order": "ferromagnetic", "kind_of_order_is_decided_in_this_method": false}, "notes_on_the_results": {"notes": ["As the potential relaxes it in this supercell, without DFT, the interstitial is a pair of Cu atoms 2.18 Å apart, in place of one on a site of Cu.", "The path also needs 1 other kind of hop, with a lower saddle, which this calculation left to the potential.", "The barrier isn't corrected for the strain between the defect and its periodic copies, which is often worth 0.1 eV. The potential's correction, from a cell of 320 atoms (15.7 Å), wasn't applied, since its energies shift there against each other by up to 0.29 eV, which is more than strain would explain, so the cell's size may matter more than usual. With the larger cell's energies, the potential's own barrier would go from 0.78 to 0.57 eV. No elastic band was run there, and its forms and saddles were only relaxed again, so one of them may have turned into another.", "The supercell's net moment is 171.1 μB with the interstitial at rest, and 171.0 at the saddle. Each was started from one pattern of spins, and other states of the spins or orbitals, which weren't searched, could shift the barrier.", "On the potential's interstitial and saddle, r²SCAN found forces of 0.24 eV/Å (rms). Relaxing them in r²SCAN moved atoms by up to 0.29 Å. That took 5 steps for the interstitial and 4 steps for the saddle.", "Of 3 candidate hops, the potential has a finished band for each. With no correction for the cell's size, it has the limiting hop's top at 0.78 eV. The lowest hop that this calculation left to the potential is one in which 3 atoms move together, by 1.76, 1.14 and 1.04 Å, with its top at 0.13 eV.", "The easiest path, which crosses the crystal along ⟨100⟩, or along a like direction in a separate row, takes 0.45 eV, by a calculation that rests partly on structures which only the potential relaxed.", "The potential's own barrier has no value, since the top of a hop that may decide the barrier changes from 0.78 to 0.57 eV between supercells of 80 and 320 atoms. Taken as they stand, its energies give 0.78 eV in this supercell. To the potential this lattice is stretched, with a mean tension of 4.3 GPa, which can shift its own values. PET-OMat takes no spins as input, and learned mostly from parallel ones.", "In the supercell the potential has 0.13 eV for the saddle that limits its own easiest path, and on the same structures, with no atom moved, a second potential, MACE-MPA-0, has 0.06 eV.", "The remaining notes are on the crystal's structure and ground state.", "Learned potentials relaxed some other structures of this formula and put them higher, and DFT didn't calculate them, so one may still be lower.", "The magnetic order is undecided, since the lowest states are too close to rank with confidence."]}, "run_times": {"this_property": ["The learned potential PET-OMat, relaxations and nudged elastic bands for an interstitial's hops, then single points of the smaller cell in MACE-MPA-0 (81 atoms, at least 3 paths, minima and saddles relaxed again with 321 atoms): 13 min on 16 vCPUs (AMD EPYC).", "The learned potential PET-OMat, finite-difference Hessian to precondition DFT's steps, 2 runs (81 atoms): 63 to 73 s each on 4 vCPUs (AMD EPYC).", "r²SCAN single point, 12 runs (81 atoms, 4×4×4 k-mesh, spin-polarised): 4.2 to 6.2 min each on 16 vCPUs (AMD EPYC), summing to 60 min.", "Together these used 19 vCPU-hours."]}}